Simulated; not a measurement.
{"formula": "VO(HPO4)·2H2O", "space_group": "P2_1/c", "property": "magnetic ground state among collinear orders", "method": {"name": "r²SCAN+U+rVV10 (U = 1 eV on V)", "program": "dft", "known_error": "On oxides and halides with a U in our tests, it told rightly whether a magnet has a net moment or is an antiferromagnet in 158 of 184, missed measured ordered moments by 0.3 μB on average, and gave an order to 10 of 11 that really have none. Its competing phases and elements may have used one too. Put on one zero, their energies agreed within 0.13 meV per atom in nine of ten, but about one magnetic run in fifty ended in another state."}, "notes": ["The moments are spins alone, and a site's is that within a sphere whose radius is about 0.4 of its atom's shortest bond.", "A label such as O1 counts that element's sites, in the structure's order.", "A U can give moments to a compound with one d electron that really has none, as it does the metal SrVO₃, and VO₂, whose ions really pair."], "caution": "Some of these results are doubtful; see the notes after them.", "structure": {"cell": {"a": 7.401, "b": 7.201, "c": 9.448, "beta": 94.39}, "sites": [["V", "4e", 0.024, 0.1405, 0.2539], ["H", "4e", 0.1833, 0.0146, 0.0413], ["H", "4e", 0.337, 0.0232, 0.1685], ["H", "4e", 0.3596, 0.0182, 0.7463], ["H", "4e", 0.4807, 0.6697, 0.8882], ["H", "4e", 0.447, 0.1744, 0.8481], ["P", "4e", 0.2264, 0.6516, 0.988], ["O", "4e", 0.0636, 0.1407, 0.7879], ["O", "4e", 0.1217, 0.6785, 0.428], ["O", "4e", 0.1781, 0.475, 0.9067], ["O", "4e", 0.2049, 0.6338, 0.1471], ["O", "4e", 0.226, 0.0853, 0.1265], ["O", "4e", 0.4353, 0.6939, 0.983], ["O", "4e", 0.4703, 0.0902, 0.7712]], "relaxed_in": "r²SCAN+U+rVV10 (U = 1 eV on V)", "starting_structure": "a measured one from the Crystallography Open Database"}, "values": {"magnetic_order": "antiferromagnetic", "kind_of_order_is_decided_in_this_method": true, "net_moment_μB_per_formula_unit": 0.0, "site_moments_μB": {"V": [0.73, -0.73], "O1": [0.11, -0.11]}, "list_of_orders": [{"order": "the ground state's order (spins opposed in none of the V–V pairs at 3.62 Å, all at 4.98 Å, all at 5.19 Å and none at 7.40 Å)", "energy_meV_per_magnetic_atom": -0.7}, {"order": "spins opposed in none of the V–V pairs at 3.62 Å, all at 4.98 Å, all at 5.19 Å and all at 7.40 Å", "energy_meV_per_magnetic_atom": -0.7}, {"order": "spins opposed in half of the V–V pairs at 3.62 Å, half at 4.98 Å, none at 5.19 Å and all at 7.40 Å", "energy_meV_per_magnetic_atom": -0.4}, {"order": "spins opposed in half of the V–V pairs at 3.62 Å, half at 4.98 Å, none at 5.19 Å and none at 7.40 Å", "energy_meV_per_magnetic_atom": -0.4}, {"order": "spins opposed in all of the V–V pairs at 3.62 Å, none at 4.98 Å, all at 5.19 Å and all at 7.40 Å", "energy_meV_per_magnetic_atom": -0.1}, {"order": "parallel spins", "energy_meV_per_magnetic_atom": 0}]}, "ground_state": {"method": "r²SCAN+U+rVV10", "program": "dft", "energy_above_hull_meV_per_atom": 0}, "notes_on_the_results": {"notes": ["By their coarse meshes of k-points, the list's energies can be several meV off.", "The lowest orders that were compared lie within 1 meV per magnetic atom of each other, so in this method the crystal would order only below about 10 K, if at all, unless other pairs of spins couple more strongly.", "Its volume ends 6% smaller than in the measured structure from which it began. The calculation leaves out thermal and zero-point expansion.", "Spins are parallel out to 3.62 Å, and opposed in all of the V–V pairs at 4.98 Å and in all at 5.11 Å. The spins form alternating (001) layers, 4.7 Å apart. The pairs that O bridges at over 140° are V–O–V at 3.62 Å (146°), all parallel.", "This is the lowest state found from 16 collinear starts. The list's distances and energies, per V, are from rougher runs with fewer k-points, on the structure relaxed from parallel spins. With the full k-points, and relaxed only where that promised a gain, this state lies 0.7 meV per V below parallel spins. Relaxing this order promised next to no gain, so its structure is the one to which the parallel start relaxed. The list leaves out further states, from −0.4 up.", "The electrons with a U may settle in several states, and this is the lowest that a search found in this cell."]}}